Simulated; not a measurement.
{"material": "amorphous Al₅₂Hf₄₈ oxide", "nominal_atomic_percent": {"Al": 18.98, "Hf": 17.52, "O": 63.5}, "how_its_cells_were_made": "The learned potential PET-MAD-S 1.6 cooled 6 melts of about 100 atoms (starting temperature 4000 to 4400 K) at 88 to 97 K/ps, with its pressure corrected to DFT's, to 45% of their starting temperature, and then to 300 K in a few ps. VASP, in r²SCAN+rVV10 without spin, then relaxed each glass's atoms and volume at 0 K. Springs kept the hot anions from pairing. So fast a quench leaves more disorder than a real glass has, and the composition may really crystallise or unmix.", "cells": 6, "density": {"method": "The volume that VASP's r²SCAN+rVV10 gave after the learned potential's quench.", "known_error": "It was 4% from the measured density (root mean square) in 45 oxide glasses and dense films.", "g_per_cm3": 6.74}, "thermal_conductivity": {"method": "Calculated by the harmonic theory of Allen and Feldman, in r²SCAN+rVV10 without spin, by our plane-wave PAW DFT code. That relaxed each cell's atoms again at its volume, to 0.003 eV/Å, and found its force constants by perturbation theory, at 500 eV and Γ. They were interpolated to 4×4×4 wavevectors, with the long-ranged forces of the Born charges. A mode's diffusivity sums its couplings to the others by the heat flux, and we gave that sum's delta function a Gaussian's standard deviation of 1.3 to 1.4 meV, which is four spacings of the lower half of the modes. The modes have Bose–Einstein statistics, and the structure is frozen at every temperature. Anharmonicity, the long free paths of sound waves, any electrons' heat and a film's interfaces are left out.", "known_error": "It usually reads low, and it failed its check on films. For about 55 bulk oxide glasses at room temperature, it gave a median 0.8 of the measured value, and 0.65 to 1.1 for eight in ten. About a quarter of those were measured as diffusivities, which we multiplied by our own heat capacities. For 19 oxide and nitride films the median was 0.8 too, but that range was 0.5 to 1.6, and it predicted the changes between one laboratory's films no better than assuming none. In–Zn and In–Ga–Zn oxides read 0.45 to 0.75, and no oxide of Hf or Zr could be checked. Other temperatures are nearly unchecked, and the cold values can be much lower still, as Si₃N₄'s was at 100 K.", "numerical_tests": "In tests on three to fourteen oxide cells each, other k-points, a higher cutoff or HSE06 moved the value at 300 K by under 2%. Twice the atoms moved Al₂O₃'s by 2%, and SiO₂'s by −1 ± 8%. VASP's force constants, with our own sum, agreed within 3% in two cells.", "at_300_k_w_per_m_k": 0.893, "its_standard_error_over_the_cells": 0.01, "by_cell_at_300_k_w_per_m_k": {"1": 0.936, "2": 0.852, "3": 0.893, "4": 0.875, "5": 0.891, "6": 0.911}, "thermal_diffusivity_at_300_k_mm2_per_s": 0.352, "by_temperature_w_per_m_k": {"100 K": 0.371, "150 K": 0.552, "200 K": 0.699, "250 K": 0.81, "300 K": 0.893, "400 K": 1.0, "500 K": 1.06, "600 K": 1.1}}, "minimum_thermal_conductivity": {"method": "Cahill and Pohl's formula, for comparison, with the speeds of sound from Voigt's averages of VASP's r²SCAN+rVV10 elastic constants. For those a learned potential proposed how the ions follow a strain.", "known_error": "For about 75 oxides and nitrides, the value at 300 K was a median 1.0 times the measured one, and 0.7 to 1.6 for eight in ten. Such cells' Young's moduli average about a fifth under the measured ones, so the speeds are probably a tenth low.", "longitudinal_and_transverse_speeds_km_per_s": [5.71, 3.01], "at_300_k_w_per_m_k": 1.1, "at_high_temperature_w_per_m_k": 1.3}, "thermodynamics": {"method": "Our harmonic sums over the same r²SCAN+rVV10 modes of our DFT code, at constant volume.", "known_error": "They weren't checked against measurements. They leave out anharmonicity, expansion, the glass transition and the configurational entropy.", "heat_capacity_j_per_g_k": {"100 K": 0.134, "150 K": 0.214, "200 K": 0.282, "250 K": 0.335, "300 K": 0.376, "400 K": 0.431, "500 K": 0.463, "600 K": 0.483}, "vibrational_entropy_at_300_k_j_per_k_and_mole_of_atoms": 16.7, "zero_point_energy_mev_per_atom": 78.9}, "vibrations": {"method": "Our sums over the same harmonic r²SCAN+rVV10 modes and Allen–Feldman diffusivities of our DFT code, with the cells pooled. A participation ratio is 1 where all atoms share a mode's energy equally.", "known_error": "They weren't checked against measurements. In four cells of various glasses, VASP's wavenumbers agreed within about 5 cm⁻¹ (root mean square). So small a cell describes the lowest band poorly, and overstates a localised mode's participation ratio.", "columns": ["per cent of the modes", "their mean diffusivity in mm²/s", "per cent of the conductivity at 300 K", "their mean participation ratio at Γ", "per cent of the infrared intensity at Γ, by the Born charges of every cell"], "by_wavenumber_per_cm": {"0 to 100": [6.6, 0.605, 16.0, 0.16, 0.5], "100 to 200": [14.2, 0.351, 19.3, 0.25, 4.0], "200 to 300": [14.5, 0.339, 17.5, 0.42, 11.0], "300 to 400": [13.9, 0.353, 15.7, 0.41, 15.1], "400 to 500": [13.9, 0.331, 12.8, 0.39, 18.8], "500 to 600": [12.3, 0.306, 8.9, 0.35, 19.5], "600 to 700": [9.2, 0.265, 4.7, 0.3, 13.7], "700 to 800": [8.3, 0.269, 3.4, 0.25, 9.3], "800 to 900": [5.5, 0.215, 1.4, 0.15, 5.7], "900 to 1000": [1.5, 0.117, 0.2, 0.05, 2.2], "1000 to 1100": [0.1, 0.05, 0.0, 0.02, 0.2]}}, "dielectric_response": {"method": "Perturbation theory in r²SCAN+rVV10 by our DFT code, on a shifted 2×2×2 mesh, with the ions' part from the harmonic modes at Γ. One soft mode can dominate that part in a cell, so these are medians over every cell.", "known_error": "These weren't themselves checked against measurements. In 356 oxide cells both constants were a median 2% above those of a method in VASP, whose static constant erred by about 25% against measured oxides. That one was 1.6 to 1.8 times too high for five of nine films with much La or Zr, and only 0.4 to 0.6 of the four highest measured constants, those of Nb₂O₅, SrTa₂O₆, LaLuO₃ and a bismuth borate.", "electronic_dielectric_constant": 3.66, "static_dielectric_constant": 14.1, "mean_born_charges_e": {"Al": 2.94, "Hf": 4.77, "O": -2.2}}, "run_times": ["r²SCAN+rVV10 relaxation, perturbation theory with a field and Allen–Feldman sums in our DFT code, 6 runs (96 to 104 atoms): 495 to 801 s each on 16 vCPUs (AMD EPYC)."]}